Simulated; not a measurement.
{"formula": "C14H8BrFe2NO6S2", "space_group": "P-1", "property": "Bader charges", "method": {"name": "r²SCAN+rVV10, with Bader's analysis of the density", "program": "our DFT code", "known_error": "In our tests on over 100 crystals, our DFT code's and VASP's mean charges of an element differed by 0.01 e in the median, and by about 0.3 e at most, in perchlorates, where our DFT code's match a calculation with all the electrons."}, "notes": ["Sites are numbered by element in the order of the structure's list, and are given only where an element's atoms differ by 0.05 e or more.", "A Bader charge is not an oxidation state: in a salt it's usually smaller, and in an alloy it also counts how the atoms share the space.", "Our own script averages the atoms' charges, and gives any maximum of the density on a bond between two like atoms of a non-metal or metalloid to those atoms."], "caution": "The crystal's structure or ground state is in some doubt; see the notes after the results.", "values": {"mean_charges_e": {"N": -1.26, "H": 0.08, "Fe": 0.8, "C": 0.5, "O": -1.2, "S": -0.3, "Br": -0.09}, "charges_of_unlike_sites_e": {"C1": 0.39, "C2": -0.01, "C3": 0.99, "C4": 0.34, "C5": 1.01, "C6": -0.02, "C7": 0.34, "C8": 1.01, "C9": 0.02, "C10": 0.99, "C11": 1.01, "C12": 0.0, "C13": -0.12, "C14": 0.99}, "mean_basin_volumes_Å3": {"N": 10.9, "H": 5.9, "Fe": 9.5, "C": 10.0, "O": 19.7, "S": 23.5, "Br": 36.1}}, "structure": {"cell": {"a": 7.504, "b": 10.744, "c": 11.168, "alpha": 73.6, "beta": 85.53, "gamma": 80.83}, "sites": [["N", "2i", 0.1134, 0.1681, 0.085], ["H", "2i", 0.0419, 0.3193, 0.8552], ["H", "2i", 0.0908, 0.9802, 0.1957], ["H", "2i", 0.1767, 0.9587, 0.8322], ["H", "2i", 0.1786, 0.3505, 0.9831], ["H", "2i", 0.2312, 0.6584, 0.2588], ["H", "2i", 0.2929, 0.0396, 0.2093], ["H", "2i", 0.3544, 0.2447, 0.0736], ["H", "2i", 0.4427, 0.9402, 0.9489], ["Fe", "2i", 0.0827, 0.6837, 0.6858], ["Fe", "2i", 0.2336, 0.2407, 0.3835], ["C", "2i", 0.0456, 0.8188, 0.9781], ["C", "2i", 0.0656, 0.7349, 0.0992], ["C", "2i", 0.092, 0.5332, 0.6512], ["C", "2i", 0.1476, 0.0667, 0.1972], ["C", "2i", 0.177, 0.184, 0.5446], ["C", "2i", 0.1841, 0.893, 0.9256], ["C", "2i", 0.2087, 0.2763, 0.0706], ["C", "2i", 0.2128, 0.7461, 0.5495], ["C", "2i", 0.2194, 0.7226, 0.1649], ["C", "2i", 0.2549, 0.6449, 0.7959], ["C", "2i", 0.3262, 0.3743, 0.4045], ["C", "2i", 0.338, 0.8815, 0.9916], ["C", "2i", 0.3558, 0.7956, 0.1102], ["C", "2i", 0.4376, 0.1405, 0.3667], ["O", "2i", 0.0913, 0.4366, 0.6264], ["O", "2i", 0.1345, 0.1518, 0.6483], ["O", "2i", 0.2926, 0.7883, 0.4593], ["O", "2i", 0.37, 0.6129, 0.8647], ["O", "2i", 0.3895, 0.4609, 0.4147], ["O", "2i", 0.4326, 0.9284, 0.6451], ["S", "2i", 0.0557, 0.1064, 0.3443], ["S", "2i", 0.1621, 0.3687, 0.1905], ["Br", "2i", 0.4341, 0.219, 0.7991]], "relaxed_in": "r²SCAN+rVV10", "starting_structure": "a measured one from the Crystallography Open Database"}, "ground_state": {"method": "r²SCAN+rVV10", "program": "our DFT code", "energy_above_hull_meV_per_atom": 312, "magnetic_order": "none"}, "notes_on_the_results": {"notes": ["The remaining notes are on the crystal's structure and ground state.", "In our tests on crystals of molecules, so narrow a gap in r²SCAN+rVV10 was typically 40 to 50% narrower than HSE06's."]}, "run_times": {"this_property": ["Our DFT code, r²SCAN+rVV10 single point with Bader charges (68 atoms, 45 k-points): 89 s on 16 vCPUs (Intel Xeon)."]}}